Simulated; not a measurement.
{"material": "ZrSb2", "space_group": "Pnnm (58)", "method": "Plane-wave PAW DFT in our DFT code, on a perfect, fully ordered crystal, which may really be disordered, or stable only at another pressure or temperature. The main method, r²SCAN, relaxed it at 0 K within its space group, and searched its primitive cell for a lower electronic or magnetic state. Its Fermi surface is in r²SCAN, PBEsol, LAK (the meta-GGA of Lebeda, Aschebrock and Kümmel), HSE06 and r²SCAN with spin–orbit coupling, all from that structure and any moments, with no further search. Spin–orbit coupling is left out unless it's named. The interpolated bands were cut into sheets at a row of energies, for a thermal mean at 295 K, and Chambers's formula was summed over the electrons' semiclassical orbits on them, without magnetic breakdown. Except in any section on phonons, the scattering isn't calculated. Every state is assumed to have either the same mean free path λ or the same relaxation time, whose size then cancels from the weak-field Hall coefficient.", "definitions": "The Hall tensor R is that of E = (R B) × J, and is negative for electrons. Its mean is a third of its trace. The Hall density is 1/|eR|, from that mean, and counts the carriers only for a single round pocket. ρλ is the resistivity times an equal path, and its mean is that of the mean conductivity. The Hall mobility is the size of the mean R over the mean resistivity, so in an anisotropic metal it mixes directions. It's left out where the anisotropy is extreme, or puts it above the mobility for every choice of axes. The ballistic conductance is per area of the named plane. x lies along a, y in the plane of a and b, and z at right angles to both.", "tests": "Our tests, as shares of a Hall tensor's largest component (or of 0.5e-10 m³/C, if that is more), for assumed scattering: in the main method, finer meshes and sheets moved about 4,000 metals' tensors at 0 K by a median 0.3%, about one in 100 by over 10%, and the worst by 56%. Our own sum over the triangles stands in for the orbits where the usual sheets failed, where ρλ differs over tenfold between directions, or where the tensors at 0 and 295 K lie very far apart. In PBEsol, VASP with BoltzTraP2 repeated 131 cells of up to 8 atoms within a median 2.5% for equal paths and 5% for equal times, though a tenth were over about 20% off, and the worst 73%. The finer settings moved the mean transverse magnetoresistance at 100 T nm by a median 0.3% of itself and up to 20%, where it's over 0.001%. HSE06's k-mesh is twice as coarse as the others', and neither it nor the phonons' meshes were tested.", "lab_check": "Our Hall coefficients missed their lab check, which was fixed beforehand for equal paths. In 15 nonmagnetic compounds at room temperature, two of them silicides and none an aluminide, the main method's differed from the measured ones by a median 59%, with one sign wrong, and 5 of 14 elements' signs were wrong too. For equal times the compounds' differed by 57%, with no sign wrong. With the phonons' own scattering they differed by 39%, with no sign wrong, in the 14 that gave a value. Most of the measurements are of films or were read off figures, and three doubtful ones were left out. Other studies of three of our worst misses, which we looked for only afterwards, differ from those used by up to tenfold and lie nearer to ours, so these figures may overstate our errors up to twofold.", "series": ["The Sb–Zr system: Hall coefficients"], "doubts": ["Some of these results are doubtful; see the notes after them."], "with_the_phonons'_scattering": "Its phonons weren't calculated, so its stability is unchecked too.", "Hall_coefficient_at_295_K_for_assumed_scattering_1e-10_m3_C": {"r²SCAN": {"equal_mean_free_paths": {"field along a": 27.8, "field along b": 19.2, "field along c": -43.0, "mean": 1.34}, "equal_relaxation_times": {"field along a": -18.4, "field along b": -10.2, "field along c": -56.2, "mean": -28.2}}, "PBEsol": {"equal_mean_free_paths": {"field along a": 20.9, "field along b": 14.0, "field along c": -41.9, "mean": -2.33}, "equal_relaxation_times": {"field along a": -19.3, "field along b": -12.4, "field along c": -51.0, "mean": -27.6}}, "LAK": {"equal_mean_free_paths": {"field along a": 20.2, "field along b": 18.6, "field along c": -46.9, "mean": -2.7}, "equal_relaxation_times": {"field along a": -18.5, "field along b": -6.94, "field along c": -57.3, "mean": -27.6}}, "HSE06": {"equal_mean_free_paths": {"field along a": 43.7, "field along b": 27.4, "field along c": -42.7, "mean": 9.5}, "equal_relaxation_times": {"field along a": -11.9, "field along b": -8.98, "field along c": -58.7, "mean": -26.5}}, "r²SCAN with spin–orbit coupling": {"equal_mean_free_paths": {"field along a": 24.3, "field along b": 20.2, "field along c": -49.3, "mean": -1.57}, "equal_relaxation_times": {"field along a": -30.5, "field along b": -16.5, "field along c": -66.9, "mean": -38.0}}}, "its_mean_for_equal_paths": {"sign": "The methods disagree on its sign.", "range_across_methods_1e-10_m3_C": 12.2, "as_percent_of_their_mean_size": 350.0, "equal_times_give_the_opposite_sign_in": ["r²SCAN", "HSE06"]}, "by_band_in_r²SCAN_for_equal_paths": {"about": "The bands near the Fermi level, upwards in energy, but for those with next to no part. Two that a screw axis sticks together on a face of the zone count as one.", "bands": [{"percent_of_the_conductivity": 0.0, "part_of_the_mean_Hall_coefficient_1e-10_m3_C": 0.02}, {"percent_of_the_conductivity": 54.8, "part_of_the_mean_Hall_coefficient_1e-10_m3_C": 42.6}, {"percent_of_the_conductivity": 45.2, "part_of_the_mean_Hall_coefficient_1e-10_m3_C": -41.3}]}, "magnetoresistance": {"about": "The rise of the resistivity in a field, in % and to no finer than 0.001, for equal paths. It depends only on the field times the path. A mean is over fields and currents along x, y and z. These values have no lab check.", "transverse_mean": {"r²SCAN": {"100 T nm": 3.3, "1000 T nm": 95.0}, "PBEsol": {"100 T nm": 3.3, "1000 T nm": 90.0}, "LAK": {"100 T nm": 3.0, "1000 T nm": 87.0}, "HSE06": {"100 T nm": 3.5, "1000 T nm": 110.0}, "r²SCAN with spin–orbit coupling": {"100 T nm": 3.3, "1000 T nm": 90.0}}, "longitudinal_mean": {"r²SCAN": {"100 T nm": 1.1, "1000 T nm": 16.0}, "PBEsol": {"100 T nm": 1.1, "1000 T nm": 16.0}, "LAK": {"100 T nm": 0.94, "1000 T nm": 15.0}, "HSE06": {"100 T nm": 1.1, "1000 T nm": 16.0}, "r²SCAN with spin–orbit coupling": {"100 T nm": 0.75, "1000 T nm": 10.0}}, "in_r²SCAN_at_100_T_nm": {"field along x": {"current along x": 1.6, "current along y": 4.1, "current along z": 6.4}, "field along y": {"current along x": 2.0, "current along y": 0.62, "current along z": 2.1}, "field along z": {"current along x": 3.1, "current along y": 2.2, "current along z": 0.98}}}, "Fermi_surface": {"r²SCAN": {"rho_lambda_1e-16_ohm_m2": {"along a": 135.0, "along b": 55.3, "along c": 82.8, "mean": 79.8}, "mean_speed_1e5_m_s": 4.17, "ballistic_conductance_1e15_S_m2": {"(001)": 0.0884, "(100)": 0.0678, "(010)": 0.118, "(110)": 0.0845, "(101)": 0.0879, "(011)": 0.0911, "(111)": 0.0898}}, "PBEsol": {"rho_lambda_1e-16_ohm_m2": {"along a": 127.0, "along b": 50.7, "along c": 75.2, "mean": 73.4}, "mean_speed_1e5_m_s": 3.89, "ballistic_conductance_1e15_S_m2": {"(001)": 0.0977, "(100)": 0.0724, "(010)": 0.128, "(110)": 0.0916, "(101)": 0.0967, "(011)": 0.1, "(111)": 0.0983}}, "LAK": {"rho_lambda_1e-16_ohm_m2": {"along a": 129.0, "along b": 52.3, "along c": 78.2, "mean": 75.6}, "mean_speed_1e5_m_s": 4.22, "ballistic_conductance_1e15_S_m2": {"(001)": 0.0929, "(100)": 0.0706, "(010)": 0.124, "(110)": 0.0889, "(101)": 0.093, "(011)": 0.0957, "(111)": 0.0949}}, "HSE06": {"rho_lambda_1e-16_ohm_m2": {"along a": 145.0, "along b": 60.7, "along c": 91.3, "mean": 87.4}, "mean_speed_1e5_m_s": 4.65, "ballistic_conductance_1e15_S_m2": {"(001)": 0.0801, "(100)": 0.063, "(010)": 0.107, "(110)": 0.0773, "(101)": 0.0797, "(011)": 0.0829, "(111)": 0.0816}}, "r²SCAN with spin–orbit coupling": {"rho_lambda_1e-16_ohm_m2": {"along a": 141.0, "along b": 59.3, "along c": 87.2, "mean": 84.7}, "mean_speed_1e5_m_s": 3.99, "ballistic_conductance_1e15_S_m2": {"(001)": 0.0831, "(100)": 0.0642, "(010)": 0.109, "(110)": 0.0796, "(101)": 0.0827, "(011)": 0.086, "(111)": 0.0848}}}, "at_0_K": {"Hall_coefficient_1e-10_m3_C": {"r²SCAN": {"equal_mean_free_paths": {"field along a": 44.8, "field along b": 30.3, "field along c": -46.3, "mean": 9.61}, "equal_relaxation_times": {"field along a": -15.7, "field along b": -9.02, "field along c": -60.3, "mean": -28.3}}, "PBEsol": {"equal_mean_free_paths": {"field along a": 36.0, "field along b": 25.7, "field along c": -44.9, "mean": 5.6}, "equal_relaxation_times": {"field along a": -18.9, "field along b": -12.5, "field along c": -55.3, "mean": -28.9}}, "LAK": {"equal_mean_free_paths": {"field along a": 36.7, "field along b": 28.4, "field along c": -48.0, "mean": 5.69}, "equal_relaxation_times": {"field along a": -15.9, "field along b": -6.83, "field along c": -60.0, "mean": -27.6}}, "HSE06": {"equal_mean_free_paths": {"field along a": 56.0, "field along b": 34.5, "field along c": -45.5, "mean": 15.0}, "equal_relaxation_times": {"field along a": -7.62, "field along b": -7.2, "field along c": -60.8, "mean": -25.2}}, "r²SCAN with spin–orbit coupling": {"equal_mean_free_paths": {"field along a": 38.4, "field along b": 40.4, "field along c": -49.0, "mean": 9.93}, "equal_relaxation_times": {"field along a": -34.0, "field along b": -16.4, "field along c": -72.1, "mean": -40.8}}}, "largest_change_of_a_component_with_finer_meshes_and_sheets_in_r²SCAN": {"equal_mean_free_paths": {"1e-10_m3_C": 0.073, "percent_of_the_largest_component": 0.2}, "equal_relaxation_times": {"1e-10_m3_C": 0.054, "percent_of_the_largest_component": 0.1}}}, "copper_calculated_likewise": {"Hall_coefficient_at_295_K_1e-10_m3_C": {"with_the_phonons'_scattering": {"r²SCAN": -0.399, "PBEsol": -0.389, "RPBE": -0.477}, "equal_mean_free_paths": {"r²SCAN": -0.357, "PBEsol": -0.358, "LAK": -0.35, "HSE06": -0.375}, "equal_relaxation_times": {"r²SCAN": -0.452, "PBEsol": -0.453, "LAK": -0.444, "HSE06": -0.472}}, "transverse_magnetoresistance_at_100_T_nm_percent": {"r²SCAN": 0.027, "PBEsol": 0.027, "LAK": 0.027, "HSE06": 0.028}}, "structure_in_r²SCAN": {"conventional_cell": {"lengths_A": [10.0554, 15.0567, 3.9271], "angles_deg": [90.0, 90.0, 90.0]}, "primitive_vectors_A": [[10.0554, 0.0, 0.0], [0.0, 15.0567, 0.0], [0.0, 0.0, 3.9271]], "fractional_sites": [["Zr", 0.0199, 0.2511, 0.0], ["Zr", 0.9801, 0.7489, 0.0], ["Zr", 0.4801, 0.7511, 0.5], ["Zr", 0.5199, 0.2489, 0.5], ["Zr", 0.169, 0.5069, 0.0], ["Zr", 0.831, 0.4931, 0.0], ["Zr", 0.331, 0.0069, 0.5], ["Zr", 0.669, 0.9931, 0.5], ["Sb", 0.1164, 0.0582, 0.0], ["Sb", 0.8836, 0.9418, 0.0], ["Sb", 0.3836, 0.5582, 0.5], ["Sb", 0.6164, 0.4418, 0.5], ["Sb", 0.2715, 0.6978, 0.0], ["Sb", 0.7285, 0.3022, 0.0], ["Sb", 0.2285, 0.1978, 0.5], ["Sb", 0.7715, 0.8022, 0.5], ["Sb", 0.3367, 0.3408, 0.0], ["Sb", 0.6633, 0.6592, 0.0], ["Sb", 0.1633, 0.8408, 0.5], ["Sb", 0.8367, 0.1592, 0.5], ["Sb", 0.4883, 0.8976, 0.0], ["Sb", 0.5117, 0.1024, 0.0], ["Sb", 0.0117, 0.3976, 0.5], ["Sb", 0.9883, 0.6024, 0.5]]}, "notes_on_the_results": {"doubts": ["The mean Hall coefficient's sign depends on the scattering: r²SCAN's for equal paths is the opposite of that for equal times, and so may be wrong.", "In r²SCAN its bands' parts of the mean Hall coefficient for equal paths nearly cancel, so unequal scattering could change even its sign.", "In r²SCAN its ρλ differs 2.4-fold between directions, so a polycrystal's Hall coefficient can lie far from this mean."]}, "run_times": ["r²SCAN relaxation of the crystal, with a search for lower electronic states, in our DFT code (24 atoms): 388 s on 32 vCPUs (Intel Xeon).", "r²SCAN Fermi sheets at 295 K, with their orbits in a magnetic field, in our DFT code (24 atoms): 218 s on 16 vCPUs (AMD EPYC).", "r²SCAN Fermi sheets at 0 K, with their orbits in a magnetic field, in our DFT code, 2 runs (24 atoms): 103 to 104 s each on 16 vCPUs (AMD EPYC, Intel Xeon).", "PBEsol Fermi sheets at 295 K, with their orbits in a magnetic field, in our DFT code (24 atoms): 461 s on 16 vCPUs (Intel Xeon).", "PBEsol Fermi sheets at 0 K, with their orbits in a magnetic field, in our DFT code (24 atoms): 93 s on 16 vCPUs (AMD EPYC 9755).", "LAK Fermi sheets at 295 K, with their orbits in a magnetic field, in our DFT code (24 atoms): 257 s on 16 vCPUs (Intel Xeon).", "LAK Fermi sheets at 0 K, with their orbits in a magnetic field, in our DFT code (24 atoms): 137 s on 16 vCPUs (AMD EPYC 9755).", "HSE06 Fermi sheets at 295 K, with their orbits in a magnetic field, in our DFT code (24 atoms): 586 s on 16 vCPUs (Intel Xeon).", "HSE06 Fermi sheets at 0 K, with their orbits in a magnetic field, in our DFT code (24 atoms): 402 s on 16 vCPUs (Intel Xeon).", "r²SCAN with spin–orbit coupling Fermi sheets at 295 K, with their orbits in a magnetic field, in our DFT code (24 atoms): 740 s on 16 vCPUs (AMD EPYC).", "r²SCAN with spin–orbit coupling Fermi sheets at 0 K, with their orbits in a magnetic field, in our DFT code (24 atoms): 490 s on 16 vCPUs (AMD EPYC)."]}